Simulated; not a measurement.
{"material": "amorphous SiO₂/largely crystalline HfO₂ with an oxide layer of 75% Be and 25% Li", "family": "dipole layers between amorphous silica and largely crystalline hafnia", "design": {"dopant": "Li", "codopant": "Be", "share": 75}, "added_cations_1e14_per_cm2": {"Be": 5.44, "Li": 1.81}, "method": "Learned potentials made this structure. NEP89 quenched the two films, and PET-MAD relaxed them, and then, with every mass set to 25 u, melted the middle of the stack at 5000 K, held it at 3200 K for 4.5 ps, cooled it to 1400 K in 9 ps and then to 100 K, and relaxed it. r²SCAN at 500 eV (PAW, Γ point, dipole correction) then relaxed it for up to 12 steps, towards 0.12 eV/Å. Atoms tagged 0 stayed where the potentials put them, and those tagged 2 moved as one body. The undoped stacks' and crystalline oxides' values were calculated beforehand in the DFT code, with the same PAW files. A threshold shift is the vacuum step of a blank, which is the same stack with a layer of HfO₂, less this stack's.", "check_against_measurements": "This method missed its check: for six elements, differences between mean shifts were 0.32 V off, where 0.25 was allowed and predicting no change gives 0.44. That supports a large change's direction, and not its size. The other quantities are unchecked. No measured shift was compared for Be. No measured shift was compared for Li.", "limits": "There is no silicon channel, gate metal or fixed charge, and the layer was put at the interface by hand. The potentials have no explicit long-range electrostatics. PET-MAD's energies favour large dipoles more than r²SCAN's do, so it probably exaggerates differences between layers. The slab's free faces can set its gap. The melt's height is fixed by an assumed volume for each oxide, which the added thickness mostly repeats.", "note": "This is one small glass. Its step scatters from glass to glass by 0.6 to 1.2 V, depending on the layer, so only the mean of many is a prediction. A state's shares are as the DFT code divides it among the atoms, and another division would give other shares.", "zero_of_the_shifts": "The blank only adds HfO₂ to HfO₂, which should shift nothing, yet its vacuum step lies 0.26 ± 0.05 V from that of the stack with no layer, for an unknown cause. So the zero of these shifts is unsure by about that much, and those from the blank were mostly more negative than the measured ones. This layer's mean shift is negative from the blank and positive from the stack with no layer, so the calculation doesn't show which way it moves a threshold.", "threshold_shift_of_all_cells_V": {"mean": -0.21, "standard_error": 0.079, "cells": 128, "mean_from_the_stack_with_no_layer": 0.055}, "r2SCAN": {"vacuum_step_hafnia_less_silica_eV": -2.086, "slab_gap_eV": 3.357, "highest_filled_state_shares": {"O": 0.93, "Si": 0.05, "Hf": 0.0, "Li": 0.02, "Be": 0.0}, "lowest_empty_state_shares": {"O": 0.39, "Si": 0.0, "Hf": 0.61, "Li": 0.0, "Be": 0.0}, "threshold_shift_V": 0.478, "largest_force_left_eV_per_angstrom": 0.074, "dopants": {"Be": {"effective_coordination_number": 2.91, "oxygen_bond_angstrom": 1.539, "share_of_its_oxygens_on_Si": 0.8, "share_of_its_oxygens_on_Hf": 0.27}, "Li": {"effective_coordination_number": 2.49, "oxygen_bond_angstrom": 1.881, "share_of_its_oxygens_on_Si": 1.0, "share_of_its_oxygens_on_Hf": 0.0}}, "Si_O_Si_bridges": 38, "oxygens_on_one_Si": 20, "O_O_bonds": 0}, "structure_from_the_learned_potentials": {"cell_angstrom": [10.5, 10.5, 28.0], "elements": "O O O Si O Si O Si O O O Si Si O Si O Si O O Si O O O Si Si O O O Si Si O Si O Si O Si O Si O Si O O Si O Si O O O O Si O O O O O O O O O O Si O Si O Si O O O O O Si O Hf Hf O Hf O O O O O O Hf O Hf Hf O Hf O Hf O O O O O Hf Hf Hf O O Hf O Hf O O O O Hf Hf O O O Hf O O O Hf O O Hf O O O Hf O O O O O O Hf O Hf O O O Hf O O Hf O O Hf O Li Be Be Be O O O Be O Be O O O Be Li", "tags": "111010011010001111101001000000111001010101100100101101010011110010001110222112122122121111221112111212121121212122121122212221212111212212121221111111111111111", "positions_angstrom": [[2.504, 5.716, 10.186], [3.877, 2.57, 11.443], [4.685, 0.346, 10.122], [3.048, 6.274, 8.72], [5.576, 5.547, 9.966], [3.704, 4.766, 6.255], [3.866, 1.414, 7.765], [4.573, 1.19, 11.545], [10.199, 8.686, 12.135], [5.513, 8.206, 5.64], [0.082, 6.403, 15.022], [8.765, 9.824, 6.573], [5.03, 0.634, 8.582], [2.208, 0.648, 5.816], [1.315, 9.008, 11.966], [7.714, 9.657, 11.807], [5.623, 7.007, 9.293], [8.073, 7.198, 12.31], [8.835, 1.846, 9.975], [8.962, 6.721, 6.764], [10.189, 3.911, 14.02], [8.94, 5.704, 8.044], [10.147, 10.12, 5.728], [2.256, 6.139, 11.716], [7.987, 1.631, 8.559], [7.657, 6.452, 5.793], [0.04, 3.918, 9.201], [5.44, 9.821, 7.691], [5.764, 9.775, 6.084], [8.961, 4.293, 8.84], [1.814, 9.651, 13.366], [6.846, 8.201, 11.885], [0.832, 1.387, 9.415], [3.611, 1.467, 6.165], [2.461, 5.691, 5.652], [0.596, 5.257, 14.003], [8.666, 0.412, 7.763], [9.943, 2.615, 13.001], [1.766, 6.825, 7.899], [0.662, 10.263, 9.351], [6.324, 6.992, 7.838], [8.167, 4.634, 10.2], [3.365, 5.735, 14.307], [6.371, 1.542, 8.632], [6.106, 6.777, 6.232], [0.071, 1.228, 13.407], [8.414, 3.063, 7.91], [5.112, 5.533, 5.829], [1.631, 9.766, 10.578], [1.471, 6.856, 6.29], [6.375, 7.984, 10.346], [9.722, 9.723, 9.797], [4.819, 0.511, 5.488], [0.798, 5.73, 12.425], [8.879, 8.308, 7.169], [6.31, 4.121, 11.934], [3.632, 4.993, 7.875], [3.628, 3.132, 5.842], [2.313, 7.733, 11.859], [0.111, 2.996, 11.571], [8.299, 9.937, 15.182], [5.63, 8.313, 12.93], [1.202, 9.896, 6.235], [1.726, 8.403, 5.755], [6.764, 2.917, 12.861], [1.096, 9.805, 7.839], [4.09, 7.516, 8.918], [7.354, 10.024, 5.756], [8.346, 2.566, 12.833], [3.453, 5.52, 12.642], [10.378, 2.504, 10.055], [10.402, 6.494, 6.022], [4.138, 9.348, 22.078], [9.395, 9.343, 22.09], [5.285, 0.595, 22.512], [2.846, 9.272, 18.37], [1.75, 4.052, 18.877], [0.359, 2.343, 20.693], [6.209, 1.469, 12.159], [5.611, 5.846, 20.693], [5.281, 4.097, 22.507], [4.109, 7.741, 18.109], [4.134, 5.844, 22.077], [8.141, 2.343, 20.507], [5.624, 0.523, 16.773], [1.476, 0.595, 20.975], [7.419, 4.047, 18.911], [0.481, 7.364, 16.834], [1.983, 2.536, 16.889], [7.981, 5.923, 18.237], [0.362, 9.344, 20.695], [8.136, 5.846, 20.506], [1.734, 0.678, 18.785], [6.301, 3.18, 14.368], [1.868, 0.839, 15.305], [1.471, 7.593, 20.971], [5.753, 3.901, 16.109], [3.312, 2.398, 18.403], [7.008, 7.614, 18.894], [2.845, 0.599, 22.45], [0.488, 0.782, 17.014], [0.038, 7.589, 22.505], [3.289, 5.994, 18.434], [5.281, 7.595, 22.508], [6.955, 5.369, 16.688], [6.863, 0.541, 18.83], [8.099, 0.595, 22.468], [3.993, 9.074, 13.853], [4.136, 2.344, 22.08], [4.32, 2.142, 16.275], [2.884, 5.841, 20.488], [7.317, 0.279, 14.237], [1.472, 4.093, 20.972], [2.89, 9.355, 20.49], [4.498, 5.106, 15.202], [5.616, 9.348, 20.698], [8.186, 2.181, 18.374], [4.106, 0.119, 12.644], [2.841, 4.096, 22.446], [9.393, 2.34, 22.089], [0.356, 5.842, 20.689], [7.311, 9.737, 16.552], [8.096, 7.595, 22.463], [6.726, 4.095, 20.989], [0.038, 4.092, 22.507], [6.841, 2.221, 16.888], [2.888, 2.342, 20.489], [9.912, 2.683, 17.35], [2.842, 7.597, 22.44], [9.275, 7.902, 17.653], [8.124, 9.339, 18.412], [1.342, 9.233, 16.95], [9.39, 5.841, 22.088], [9.441, 0.401, 18.418], [8.095, 4.094, 22.463], [8.145, 9.352, 20.507], [0.764, 4.197, 17.168], [0.042, 0.592, 22.51], [1.635, 7.547, 18.861], [6.73, 0.596, 20.992], [4.206, 0.454, 18.231], [5.615, 2.345, 20.699], [6.726, 7.596, 20.99], [9.591, 0.223, 15.766], [9.006, 5.737, 11.486], [2.871, 1.843, 15.766], [9.171, 9.444, 11.132], [9.093, 8.068, 13.167], [2.031, 4.766, 14.602], [3.175, 7.309, 14.536], [8.834, 8.581, 14.542], [7.15, 0.313, 12.744], [4.307, 4.183, 18.087], [1.2, 0.433, 13.999], [1.967, 5.89, 16.952], [9.907, 5.52, 17.678], [4.594, 9.877, 15.538], [6.698, 4.742, 10.616], [4.435, 4.268, 11.405]]}, "structure_after_r2SCAN": {"cell_angstrom": [10.5, 10.5, 28.0], "elements": "O O O Si O Si O Si O O O Si Si O Si O Si O O Si O O O Si Si O O O Si Si O Si O Si O Si O Si O Si O O Si O Si O O O O Si O O O O O O O O O O Si O Si O Si O O O O O Si O Hf Hf O Hf O O O O O O Hf O Hf Hf O Hf O Hf O O O O O Hf Hf Hf O O Hf O Hf O O O O Hf Hf O O O Hf O O O Hf O O Hf O O O Hf O O O O O O Hf O Hf O O O Hf O O Hf O O Hf O Li Be Be Be O O O Be O Be O O O Be Li", "tags": "111010011010001111101001000000111001010101100100101101010011110010001110222112122122121111221112111212121121212122121122212221212111212212121221111111111111111", "positions_angstrom": [[2.55, 5.582, 10.137], [3.871, 2.359, 11.708], [4.669, 0.312, 10.11], [3.048, 6.274, 8.72], [5.628, 5.578, 10.016], [3.704, 4.766, 6.255], [3.866, 1.414, 7.765], [4.595, 0.989, 11.612], [10.285, 8.377, 11.942], [5.513, 8.206, 5.64], [0.321, 6.102, 14.978], [8.765, 9.824, 6.573], [5.03, 0.634, 8.582], [2.208, 0.648, 5.816], [1.392, 8.769, 11.85], [7.818, 9.477, 11.854], [5.627, 7.012, 9.286], [8.108, 6.981, 12.109], [8.868, 1.837, 9.951], [8.962, 6.721, 6.764], [10.265, 3.654, 13.966], [8.94, 5.704, 8.044], [10.147, 10.12, 5.728], [2.377, 5.936, 11.688], [7.987, 1.631, 8.559], [7.657, 6.452, 5.793], [0.04, 3.918, 9.201], [5.44, 9.821, 7.691], [5.764, 9.775, 6.084], [8.961, 4.293, 8.84], [1.835, 9.354, 13.282], [6.897, 8.045, 11.824], [0.894, 1.35, 9.424], [3.611, 1.467, 6.165], [2.461, 5.691, 5.652], [0.73, 4.954, 13.933], [8.666, 0.412, 7.763], [10.034, 2.389, 12.907], [1.766, 6.825, 7.899], [0.7, 10.231, 9.351], [6.324, 6.992, 7.838], [8.212, 4.638, 10.209], [3.5, 5.397, 14.273], [6.371, 1.542, 8.632], [6.106, 6.777, 6.232], [0.175, 0.993, 13.26], [8.414, 3.063, 7.91], [5.112, 5.533, 5.829], [1.689, 9.612, 10.512], [1.471, 6.856, 6.29], [6.377, 8.037, 10.291], [9.75, 9.742, 9.804], [4.819, 0.511, 5.488], [0.928, 5.51, 12.388], [8.879, 8.308, 7.169], [6.356, 3.84, 11.762], [3.632, 4.993, 7.875], [3.628, 3.132, 5.842], [2.455, 7.537, 11.786], [0.198, 2.907, 11.529], [8.557, 9.6, 15.053], [5.702, 8.06, 12.902], [1.202, 9.896, 6.235], [1.726, 8.403, 5.755], [6.874, 2.693, 12.716], [1.096, 9.805, 7.839], [4.09, 7.516, 8.918], [7.354, 10.024, 5.756], [8.442, 2.258, 12.696], [3.567, 5.278, 12.592], [10.413, 2.474, 10.007], [10.402, 6.494, 6.022], [4.608, 8.967, 21.858], [9.865, 8.962, 21.87], [5.755, 0.214, 22.292], [3.348, 8.916, 18.111], [2.191, 3.684, 18.659], [0.829, 1.962, 20.474], [6.254, 1.217, 12.176], [6.081, 5.466, 20.473], [5.751, 3.717, 22.287], [4.549, 7.336, 17.919], [4.604, 5.464, 21.858], [8.611, 1.962, 20.287], [5.994, 0.18, 16.479], [1.946, 0.214, 20.756], [7.832, 3.683, 18.694], [0.932, 7.025, 16.724], [2.362, 2.173, 16.698], [8.415, 5.571, 18.021], [0.832, 8.964, 20.475], [8.606, 5.466, 20.286], [2.179, 0.318, 18.562], [6.517, 3.001, 14.232], [2.136, 0.571, 15.056], [1.941, 7.213, 20.752], [6.058, 3.626, 16.008], [3.711, 1.993, 18.178], [7.445, 7.242, 18.698], [3.315, 0.219, 22.231], [0.861, 0.414, 16.827], [0.508, 7.208, 22.285], [3.716, 5.596, 18.217], [5.751, 7.214, 22.289], [7.342, 5.052, 16.489], [7.31, 0.189, 18.632], [8.569, 0.214, 22.249], [4.031, 8.759, 13.804], [4.606, 1.964, 21.86], [4.658, 1.762, 16.022], [3.354, 5.461, 20.269], [7.457, 0.041, 14.298], [1.942, 3.712, 20.753], [3.36, 8.975, 20.27], [4.661, 4.79, 15.156], [6.086, 8.967, 20.478], [8.57, 1.83, 18.142], [4.18, -0.173, 12.641], [3.311, 3.715, 22.226], [9.863, 1.96, 21.87], [0.826, 5.461, 20.47], [7.618, 9.322, 16.419], [8.566, 7.215, 22.243], [7.196, 3.715, 20.769], [0.508, 3.711, 22.288], [7.174, 1.907, 16.7], [3.358, 1.962, 20.269], [10.297, 2.31, 17.118], [3.312, 7.216, 22.221], [9.683, 7.54, 17.446], [8.539, 8.975, 18.215], [1.784, 8.898, 16.756], [9.86, 5.46, 21.869], [9.864, 0.029, 18.225], [8.565, 3.713, 22.243], [8.615, 8.972, 20.288], [1.167, 3.838, 16.945], [0.512, 0.211, 22.29], [2.084, 7.191, 18.644], [7.2, 0.215, 20.773], [4.665, 0.103, 18.04], [6.085, 1.964, 20.479], [7.196, 7.215, 20.77], [9.917, -0.201, 15.592], [9.25, 5.695, 11.306], [3.199, 1.524, 15.518], [9.236, 9.293, 11.094], [9.17, 7.789, 12.951], [2.161, 4.381, 14.51], [3.234, 6.969, 14.509], [8.936, 8.253, 14.326], [7.25, 0.124, 12.784], [4.744, 3.788, 17.882], [1.316, 0.196, 13.838], [2.382, 5.512, 16.765], [10.354, 5.145, 17.584], [4.731, 9.463, 15.504], [6.747, 4.734, 10.617], [4.483, 4.004, 11.364]]}, "run_times": ["melt and quench of 2 cells with the learned potential PET-MAD, 64 runs (159 atoms): 2,230 to 5,603 s each on 4 vCPUs (AMD EPYC, Intel Xeon).", "r²SCAN relaxation, 128 runs (159 atoms): 107 to 1,411 s each on 16 vCPUs (AMD EPYC, Intel Xeon).", "HSE06 single point, 4 runs (159 atoms): 487 to 757 s each on 16 vCPUs (AMD EPYC, Intel Xeon)."]}